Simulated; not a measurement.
{"formula": "Rb2Na4Co2O5", "space_group": "P4_2/mnm", "property": "lattice thermal conductivity", "of": {"temperature_K": 300}, "method": {"name": "the phonons' Boltzmann equation by relaxation times, with three-phonon and isotope scattering but none by spins, and wave-like tunnelling between branches, on forces from r²SCAN+U", "program": "The DFT code and phono3py 4.13, with our own scripts for the force constants", "known_error": "In our tests near 300 K, some in PBEsol, crystals that were too anharmonic for this method or had imaginary modes came out at 0.3 to 4 times the measured value."}, "notes": ["An element's sites are numbered in the order in which the structure lists them.", "Wavevectors q are in the reciprocal axes of the conventional cell.", "The remaining notes are on the crystal's structure and ground state.", "In our tests on oxides, the gap in r²SCAN with a U missed measured ones by 0.5 eV on average, and was about as often too wide as too narrow.", "r²SCAN+U can choose the wrong magnetic order, or give one to a crystal that really has none."], "caution": "Some of these results are doubtful; see the notes after them.", "structure": {"cell": {"a": 6.44, "c": 10.134}, "sites": [["Rb", "4f", 0.304, 0.304, 0], ["Na", "4d", 0, 0.5, 0.25], ["Na", "4e", 0, 0, 0.2234], ["Co", "4g", 0.2098, 0.7902, 0], ["O", "2a", 0, 0, 0], ["O", "8j", 0.2213, 0.2213, 0.3322]], "relaxed_in": "r²SCAN+U (U = 2.3 eV on Co)", "starting_structure": "a measured one from the Crystallography Open Database"}, "values": {"conductivity_W_per_m_K": null}, "ground_state": {"method": "r²SCAN+U", "program": "dft", "energy_above_hull_meV_per_atom": 0, "magnetic_order": "antiferromagnetic"}, "notes_on_the_results": {"notes": ["The conductivity isn't settled, since the fitted force constants give imaginary phonons, among them one of 9i cm⁻¹ at q = (1/12, 1/12, 0) (in the Brillouin zone of P4_2/mnm), moving the atoms mostly along c, with 55% of its kinetic energy on Rb, 18% on Co, 14% on O (13% on O2) and 13% on Na, which may be the fit's error or a real instability.", "With the imaginary modes simply left out, phono3py gives 0.99 W/(m K) at 300 K, as a mean over directions, with principal values from 0.89 to 1.2. That is by relaxation times and tunnelling, and without four-phonon scattering. It may be far off, and counts as no value. In our test in DFT, five real crystals with modes of up to 110i cm⁻¹ came out at 0.3 to 1.9 times their measured conductivities.", "The forces are those of the antiferromagnetic state that was calculated, at 0 K. Its spins or orbitals then have less symmetry than the crystal, so the fit averages the force constants over their domains, and misses the harmonic forces by 0.4%. Heat that the spins carry is left out, and so is their scattering of phonons. That scattering would lower the lattice's part, above all where the spins are disordered. In our test at 300 K, MnF₂, MnO and MnTe, and NiO and Fe₂O₃ with a U, came out at 0.7 to 1.4 times their measured conductivities, but Cr₂O₃ at 3.4 times.", "In its harmonic spectrum, by frozen waves, a mode at Γ or on the zone's boundary is too soft, beside the calculation's noise, to be sure of its frequency or that it's real."]}, "run_times": {"this_property": ["Drawing of randomly displaced supercells: 2 s on 4 vCPUs (AMD EPYC).", "r²SCAN+U single point, 58 runs (spin-polarised): from 23 s (78 atoms, 2 k-points) to 2.9 min (130 atoms, 6 k-points) on 16 vCPUs (AMD EPYC), summing to 60 min.", "PBEsol+U single point, 2 runs (26 atoms, 36 k-points, spin-polarised): 33 to 38 s each on 4 vCPUs (AMD EPYC).", "PBEsol+U single point (26 atoms, 96 k-points, spin-polarised): 23 s on 16 vCPUs (AMD EPYC).", "PBEsol+U search for the lowest filling of the orbitals (26 atoms, 8 k-points, spin-polarised, light settings): 51 s on 4 vCPUs (AMD EPYC).", "PBEsol+U relaxation (26 atoms, 36 k-points, spin-polarised, 6 steps): 28 s on 16 vCPUs (AMD EPYC).", "PBEsol+U single point with band energies, 2 runs (26 atoms, 96 k-points, spin-polarised): 26 s (bands at 5 k-points) and 34 s (bands at 38 k-points) on 16 vCPUs (AMD EPYC).", "PBEsol+U DFPT permittivity and Born charges with their ground state (26 atoms, 36 k-points, further k-points of its own for the field's response, spin-polarised): 1.8 min on 16 vCPUs (AMD EPYC).", "phono3py, harmonic phonons, after a fit of force constants to given forces (26 atoms, 245 q-points): 61 s on 16 vCPUs (Intel Xeon).", "phono3py, phonon Boltzmann transport by relaxation times with three-phonon scattering, after a fit of force constants to given forces (26 atoms, 245 q-points): 2.1 min on 16 vCPUs (Intel Xeon).", "Together these used 18 vCPU-hours."]}}